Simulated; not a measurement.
{"formula": "Ti8GaGe2", "space_group": "C2/m", "property": "electric field gradients and quadrupole couplings", "method": {"name": "r²SCAN", "program": "dft", "known_error": "In our tests on 74 crystals, none a known magnet or with a U, 83 quadrupole couplings lay typically 10% from the measured ones, but small ones can be far off, and in four salts with nearly degenerate d orbitals Fe's Mössbauer splittings were mostly 1.6 to 3 times too large."}, "notes": ["The gradients are for atoms at rest. Vzz is the tensor's principal value of largest size. A coupling is the size of eQVzz/h, for the isotope's tabulated quadrupole moment Q (Stone, IAEA, INDC(NDS)-0833, 2021). A site's number counts its element's sites in the structure's order.", "The gradients are those of the magnetic state, whose order, uneven filling of the orbitals or slight distortion can give a site a gradient or an asymmetry that the structure's symmetry forbids. Where it makes a site's atoms differ, the largest is given. An NQR line leaves out the hyperfine field of that order, which would split it.", "The remaining notes are on the crystal's structure and ground state.", "r²SCAN can give a metal moments that are too large, or that the real one lacks, and can choose the wrong order."], "caution": "Some of these results are doubtful; see the notes after them.", "values": {"sites": {"Ti1": {"Vzz_1e21_V_per_m2": 2.24, "asymmetry": 0.82, "isotope": "49Ti", "quadrupole_coupling_size_MHz": 13.4, "highest_NQR_line_MHz": 2.66}, "Ti2": {"Vzz_1e21_V_per_m2": -1.02, "asymmetry": 0.25, "isotope": "49Ti", "quadrupole_coupling_size_MHz": 6.08, "highest_NQR_line_MHz": 1.29}, "Ti3": {"Vzz_1e21_V_per_m2": -5.84, "asymmetry": 0.04, "isotope": "49Ti", "quadrupole_coupling_size_MHz": 34.9, "highest_NQR_line_MHz": 7.47}, "Ti4": {"Vzz_1e21_V_per_m2": 1.18, "asymmetry": 0.25, "isotope": "49Ti", "quadrupole_coupling_size_MHz": 7.03, "highest_NQR_line_MHz": 1.5}, "Ga": {"Vzz_1e21_V_per_m2": -3.95, "asymmetry": 0.48, "Vzz_axis": "at 46° to its shortest bond (to Ti)", "isotope": "69Ga", "quadrupole_coupling_size_MHz": 16.3, "highest_NQR_line_MHz": 8.48}, "Ge": {"Vzz_1e21_V_per_m2": 4.24, "asymmetry": 0.4, "isotope": "73Ge", "quadrupole_coupling_size_MHz": 20.1, "highest_NQR_line_MHz": 3.31}}}, "structure": {"cell": {"a": 14.525, "b": 4.006, "c": 6.839, "beta": 114.15}, "sites": [["Ti", "4i", 0.0885, 0, 0.4509], ["Ti", "4i", 0.1763, 0, 0.9166], ["Ti", "4i", 0.3401, 0, 0.7618], ["Ti", "4i", 0.4605, 0, 0.2404], ["Ga", "2a", 0, 0, 0], ["Ge", "4i", 0.2955, 0, 0.3334]], "relaxed_in": "r²SCAN", "starting_structure": "a calculated one from the Alexandria database"}, "ground_state": {"method": "r²SCAN", "program": "dft", "energy_above_hull_meV_per_atom": 76, "magnetic_order": "antiferromagnetic"}, "notes_on_the_results": {"notes": ["By Löwdin's projections, Ga's p orbital along the axis of Vzz holds 1.03 electrons, and the two across it 0.96 each on average. These counts move charge from anions to cations, so they compare only between sites with like neighbours, and to about 0.03 electron. In our tests an imbalance of under 0.2 electron followed the gradient poorly.", "At Ti1, Ti2, Ti3, Ti4 and Ge, a coarser mesh of k-points may change the gradient by up to a quarter, or by 0.04 × 10²¹ V/m² where it is small.", "Where the asymmetry is near 1, Vzz's sign and axis say little."]}, "run_times": {"this_property": ["r²SCAN single point with electric field gradients, 2 runs (22 atoms, spin-polarised): 2.8 min (540 k-points) and 4.8 min (288 k-points) on 16 vCPUs.", "r²SCAN single point (22 atoms, 288 k-points, spin-polarised): 8.0 min on 16 vCPUs (Intel Xeon).", "Together these used 4.2 vCPU-hours."]}}